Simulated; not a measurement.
{"formula": "C14H15NO2S", "space_group": "P-1", "property": "effective masses", "method": {"name": "r²SCAN+rVV10 without spin–orbit coupling or phonons, as the bare bands' conductivity masses, averaged over each edge's carriers at 300 K", "program": "The DFT code and BoltzTraP2 26.3.1"}, "notes": ["A carrier's mass is the harmonic mean over directions.", "The distance to the next band is the least at one k-point, among the states within 0.1 eV of the edge.", "A density-of-states mass gives the effective density of states at 300 K, and can lie under the conductivity mass where a band isn't parabolic.", "Values are capped at 50 mₑ. A heavier mass is only rough, and the interpolation's noise can make it far too light.", "Coordinates of k are in the reciprocal axes of the conventional cell.", "The remaining notes are on the crystal's structure and ground state.", "In a crystal of molecules, the gap in r²SCAN+rVV10 was typically 35 to 45% narrower than by G₀W₀ in our tests."], "values": {"electron_mass_mₑ": 8.6, "electron_masses_by_direction_mₑ": {"at 14° from [110]": 5.1, "at 15° from [1−10]": 7.9, "at 4° from the normal to the ab plane": 38}, "electron_density_of_states_mass_mₑ": 6.0, "effective_density_of_conduction_states_at_300_K_per_cm3": 3.7e+20, "conduction_bottom_at": "zone-boundary point k = (0.5, 0, 0.5)", "distance_to_the_next_conduction_band_eV": 0.09, "hole_mass_mₑ": 11, "hole_masses_by_direction_mₑ": {"at 3° from [110]": 4.4, "normal to the ab plane": 21, "at 2° from [1−10]": "over 50"}, "hole_density_of_states_mass_mₑ": 12, "effective_density_of_valence_states_at_300_K_per_cm3": 1e+21, "valence_top_at": "near k = (0.21, 0.31, 0.38)", "distance_to_the_next_valence_band_eV": 0.33}, "structure": {"cell": {"a": 8.469, "b": 8.463, "c": 8.962, "alpha": 86.58, "beta": 79.08, "gamma": 73.57}, "sites": [["C", "2i", 0.0229, 0.1907, 0.0493], ["C", "2i", 0.0496, 0.0876, 0.3156], ["C", "2i", 0.0804, 0.1902, 0.8938], ["C", "2i", 0.1158, 0.0879, 0.1483], ["C", "2i", 0.2368, 0.0867, 0.8338], ["C", "2i", 0.2473, 0.4371, 0.1805], ["C", "2i", 0.2708, 0.9832, 0.0857], ["C", "2i", 0.2894, 0.6309, 0.3616], ["C", "2i", 0.3316, 0.9831, 0.9305], ["C", "2i", 0.3571, 0.5165, 0.244], ["C", "2i", 0.3686, 0.4492, 0.7536], ["C", "2i", 0.3899, 0.7056, 0.4213], ["C", "2i", 0.4391, 0.3354, 0.6365], ["C", "2i", 0.4709, 0.5223, 0.8121], ["H", "2i", 0.0309, 0.7909, 0.6465], ["H", "2i", 0.0046, 0.2675, 0.8186], ["H", "2i", 0.0246, 1.0004, 0.6556], ["H", "2i", 0.0997, 0.7296, 0.9048], ["H", "2i", 0.1513, 0.0538, 0.3801], ["H", "2i", 0.1404, 0.4276, 0.2665], ["H", "2i", 0.1567, 0.6589, 0.4081], ["H", "2i", 0.1983, 0.5095, 0.0856], ["H", "2i", 0.2349, 0.4808, 0.7954], ["H", "2i", 0.3153, 0.3144, 0.137], ["H", "2i", 0.3463, 0.9017, 0.1594], ["H", "2i", 0.3363, 0.7929, 0.5134], ["H", "2i", 0.4095, -0.0149, 0.6465], ["H", "2i", 0.4165, 0.6128, 0.9018], ["H", "2i", 0.4538, 0.9036, 0.8836], ["O", "2i", 0.1439, 0.3505, 0.5835], ["O", "2i", 0.3931, 0.1705, 0.4196], ["N", "2i", 0.3001, 0.0764, 0.6751], ["S", "2i", 0.3092, 0.2394, 0.567]], "relaxed_in": "r²SCAN+rVV10", "starting_structure": "a measured one from the Crystallography Open Database"}, "ground_state": {"method": "r²SCAN+rVV10", "program": "dft", "energy_above_hull_meV_per_atom": 177, "magnetic_order": "none"}, "notes_on_the_results": {"notes": ["The valence band comes within 0.02 eV of its top at the zone-boundary point k = (0.5, 0, 0.5) too.", "Holes, whose edge lies at a point near k = (0.21, 0.31, 0.38): 4.41 mₑ at 3° from [110], 21.3 normal to the ab plane and 150 at 2° from [1−10], with a harmonic mean of 10.7. Their band comes within 0.02 eV of that edge at the zone-boundary point k = (0.5, 0, 0.5), where the gap counts as direct. Their density-of-states mass, with all bands and valleys, is 12.0 mₑ. At the edge's own wavevector, the next band lies 0.44 eV lower. Among the states within 0.1 eV of the edge, that vertical distance falls to about 0.33 eV.", "The remaining notes are on the crystal's structure and ground state.", "Its volume ends 9% smaller than in the measured structure from which it began. The calculation leaves out thermal and zero-point expansion."], "on_the_method": {"known_error": "We have no test on crystals of molecules or on bands as narrow as its electrons' and holes', whose masses depend strongly on the functional, and whose real carriers often hop as small polarons."}}, "run_times": {"this_property": ["r²SCAN+rVV10 single point with band energies, 5 runs (66 atoms, 3×3×3 k-mesh): from 12 s (bands at 1 k-point) to 71 s (bands at 320 k-points) on 16 vCPUs, summing to 3.0 min.", "BoltzTraP2, band interpolation and Boltzmann transport (66 atoms, 6 bands, 313 irreducible k-points): 3 s on 4 vCPUs (Intel Xeon).", "Together these used 47 vCPU-minutes."]}}